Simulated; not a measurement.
{"formula": "TlMnTc2O8", "space_group": "C2/m", "property": "magnetic ordering temperature, exchange couplings and magnons", "method": {"name": "r²SCAN linear response, with a classical Monte Carlo", "program": "The DFT code and UppASD 6.0.2"}, "notes": ["The spins are turned slightly, with all the electrons free to relax, and the energy is mapped on E = −Σ J e·e over pairs of unit vectors, so a positive J favours parallel spins.", "The Curie–Weiss temperature is much rougher than an ordering temperature, and can have the wrong sign where couplings compete.", "A coupling's neighbours are the number of such pairs that an atom of its first site has, on average.", "The values leave out spin–orbit coupling.", "The remaining notes are on the crystal's structure and ground state.", "Without a U, r²SCAN can turn an insulating oxide or halide with moments into a metal.", "r²SCAN can give a metal moments that are too large, or that the real one lacks, and can choose the wrong order."], "caution": "Some of these results are doubtful; see the notes after them.", "structure": {"cell": {"a": 8.932, "b": 5.858, "c": 7.899, "beta": 95.48}, "sites": [["Tl", "2a", 0, 0, 0], ["Mn", "2c", 0, 0, 0.5], ["Tc", "4i", 0.3769, 0, 0.7127], ["O", "4i", 0.2259, 0, 0.5559], ["O", "4i", 0.3129, 0, 0.9112], ["O", "8j", 0.0163, 0.2526, 0.313]], "relaxed_in": "r²SCAN", "starting_structure": "a calculated one from the Alexandria database"}, "values": {"curie_temperature_K": 81, "mean_field_temperature_K": 128, "curie_weiss_temperature_K": 128, "model_keeps_the_order": true, "magnon_bandwidth_meV": 32, "spin_wave_stiffness_meV_Å2": 70, "exchange_stiffness_pJ_per_m": 0.55, "mean_spins_with_what_they_induce_μB": {"Mn": 4.0}, "chief_couplings": [{"pair": "Mn–Mn", "distance_Å": 5.34, "neighbours": 4, "J_meV": 7.68}, {"pair": "Mn–Mn", "distance_Å": 5.86, "neighbours": 2, "J_meV": 0.37}, {"pair": "Mn–Mn", "distance_Å": 7.9, "neighbours": 2, "J_meV": 0.41}, {"pair": "Mn–Mn", "distance_Å": 8.93, "neighbours": 2, "J_meV": 1.28}, {"pair": "Mn–Mn", "distance_Å": 9.18, "neighbours": 4, "J_meV": 0.31}, {"pair": "Mn–Mn", "distance_Å": 9.86, "neighbours": 4, "J_meV": -0.5}, {"pair": "Mn–Mn", "distance_Å": 10.68, "neighbours": 4, "J_meV": -1.19}]}, "ground_state": {"method": "r²SCAN", "program": "dft", "energy_above_hull_meV_per_atom": 102, "magnetic_order": "ferromagnetic"}, "notes_on_the_results": {"notes": ["An oxide or a halide without a gap is often a false metal, whose couplings can be far from the real crystal's.", "In this calculation it is a metal. The moment on Tc (0.16 μB) counts as induced, and not as a spin. Induced moments are by Hirshfeld's partitioning.", "All of one atom's couplings add up to: Mn +33.1 meV. The model fades them out between 12 and 24 Å, and each sum is of the faded ones, though the chief couplings are given whole.", "In the model this order is stable against every small turn, so no spiral, canting or other order lies lower.", "The magnons are from linear spin-wave theory without anisotropy. Their stiffness is the geometric mean of three principal values that run from 31 to 120 meV Å². The higher magnons would be broadened by the electrons' spin flips.", "The response is on a k-mesh of 405 points, with a smearing of 0.1 eV.", "A metal's distant couplings converge slowly. In our test on 142 metals of up to 16 atoms, by the force theorem, a k-mesh 1.5 times as fine, with the couplings faded out by 36 Å, changed the mean-field temperature by a median 1%. It changed those stiffnesses and magnon speeds that we would give as values by a median 3%, and one in ten by over 14%, and it reversed the order's stability against small turns in 9 of the metals.", "The remaining notes are on the crystal's structure and ground state.", "The ground state's Fermi level lies about 0.3 eV above a gap of about 0.6 eV, with 1 electron between them for every 12 atoms."]}, "run_times": {"this_property": ["r²SCAN single point (12 atoms, 75 k-points, spin-polarised, light settings): 7 s on 4 vCPUs (AMD EPYC).", "r²SCAN single point with exchange couplings (12 atoms, 405 k-points, spin-polarised): 8.9 min on 8 vCPUs (Intel Xeon).", "UppASD, classical Heisenberg Monte Carlo temperature scan with the model's ground state and spin waves (1 spin and 138 couplings per cell, supercells of some thousands of spins): 2.3 min on 2 vCPUs (AMD EPYC).", "Together these used 77 vCPU-minutes."]}}